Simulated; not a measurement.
{"formula": "Cu2MgSiTe4", "space_group": "I-42m", "property": "Seebeck coefficient against doping and temperature", "of": {"carriers": "holes"}, "method": {"name": "Boltzmann equation at a constant relaxation time, on HSE06's bands with spin–orbit coupling, as our own script fitted them to its levels and r²SCAN's", "program": "The DFT code and BoltzTraP2 26.3.1", "known_error": "In our tests on 16 doped crystals with gaps under 1 eV in r²SCAN, it missed 66 measured coefficients by 20 μV/K in the median, and nine in ten by under 70."}, "notes": ["BoltzTraP2 interpolated the bands from 186 k-points that symmetry leaves distinct, and misses further points near the edges by about 2 meV.", "Each mass is that of one parabolic band with as many holes and the same conductivity or Seebeck coefficient.", "The values without an axis are for grains of all orientations side by side.", "While one sign of carrier conducts, the coefficient depends on how the relaxation time changes with energy, and not on its length. The second set of values has scattering in proportion to the density of states, which in doped crystals missed measurements by more, nearly always falling short, and sometimes had the wrong sign.", "Doping only moves the Fermi level in the static crystal's bands, which is crude at 10²¹ per cm³. Phonon drag and polarons are left out, and whether the crystal can be so doped or so heated isn't calculated.", "The remaining notes are on the crystal's structure and ground state.", "r²SCAN+rVV10 puts Cu's and Ag's filled d levels too high, so such a compound's gap is typically 0.6 to 1.1 eV too narrow, and can close.", "With spin–orbit coupling a gap in r²SCAN+rVV10 is usually too narrow, so it needn't be nearer the real one than the gap without."], "caution": "Some of these results are doubtful; see the notes after them.", "structure": {"cell": {"a": 6.11, "c": 11.741}, "sites": [["Cu", "4d", 0, 0.5, 0.25], ["Mg", "2a", 0, 0, 0], ["Si", "2b", 0, 0, 0.5], ["Te", "8i", 0.232, 0.232, 0.3667]], "relaxed_in": "r²SCAN+rVV10", "starting_structure": "a calculated one, made by putting other elements into a structure from the Materials Project or the Crystallography Open Database and relaxing it with the learned potential PET-OMat"}, "values": {"net_doping_per_cm3": [1e+18, 1e+19, 1e+20, 1e+21], "seebeck_coefficient_microvolt_per_K": {"300 K": [448, 256, 98, 33], "600 K": [549, 352, 173, 66], "900 K": [614, 417, 230, 97]}, "seebeck_coefficient_with_scattering_by_density_of_states_microvolt_per_K": {"300 K": [379, 195, 57, 8], "600 K": [481, 286, 113, 14], "900 K": [538, 342, 157, 26]}, "seebeck_coefficient_by_axis_microvolt_per_K": {"a": {"300 K": [449, 256, 99, 34], "600 K": [550, 354, 174, 69], "900 K": [616, 419, 232, 101]}, "c": {"300 K": [448, 255, 97, 31], "600 K": [547, 351, 170, 61], "900 K": [610, 413, 225, 89]}}, "conductivity_over_relaxation_time_1e18_per_ohm_m_s": {"300 K": [0.062, 0.61, 5.6, 43], "600 K": [0.056, 0.55, 5.3, 42], "900 K": [0.051, 0.51, 4.9, 40]}, "conductivity_over_relaxation_time_by_axis_1e18_per_ohm_m_s": {"a": {"300 K": [0.06, 0.59, 5.4, 43], "600 K": [0.054, 0.54, 5.1, 42], "900 K": [0.05, 0.5, 4.8, 40]}, "c": {"300 K": [0.065, 0.64, 5.9, 42], "600 K": [0.059, 0.58, 5.5, 41], "900 K": [0.053, 0.53, 5.0, 39]}}, "undoped_seebeck_coefficient_microvolt_per_K": {"900 K": 10}, "undoped_seebeck_coefficient_with_scattering_by_density_of_states_microvolt_per_K": {"900 K": -34}, "undoped_seebeck_coefficient_by_axis_microvolt_per_K": {"a": {"900 K": -82}, "c": {"900 K": 244}}, "undoped_conductivity_over_relaxation_time_1e18_per_ohm_m_s": {"900 K": 0.0013}, "undoped_conductivity_over_relaxation_time_by_axis_1e18_per_ohm_m_s": {"a": {"900 K": 0.0015}, "c": {"900 K": 0.0011}}, "undoped_carriers_of_each_sign_per_cm3": {"900 K": 1.3e+16}, "fermi_level_below_the_valence_band_top_eV": {"300 K": [-0.06, 0.0, 0.1, 0.38], "600 K": [-0.19, -0.07, 0.08, 0.37], "900 K": [-0.35, -0.17, 0.03, 0.35]}, "conductivity_mass_in_electron_masses": {"300 K": [0.46, 0.46, 0.5, 0.66], "600 K": [0.5, 0.51, 0.54, 0.68], "900 K": [0.55, 0.55, 0.58, 0.71]}, "seebeck_mass_in_electron_masses": {"300 K": [0.7, 0.71, 0.76, 1.1], "600 K": [0.77, 0.77, 0.81, 1.1], "900 K": [0.85, 0.85, 0.89, 1.2]}, "highest_power_factor_over_relaxation_time_1e10_W_per_m_K2_s": {"300 K": 5.5, "600 K": 18, "900 K": 38}, "doping_at_that_power_factor_per_cm3": {"300 K": 6e+19, "600 K": 1e+21, "900 K": 1e+21}, "seebeck_coefficient_at_that_power_factor_microvolt_per_K": {"300 K": 126, "600 K": 66, "900 K": 97}, "with_a_coefficient_of_at_least_100_microvolt_per_K": {"highest_power_factor_over_relaxation_time_1e10_W_per_m_K2_s": {"600 K": 18, "900 K": 37}, "doping_at_that_power_factor_per_cm3": {"600 K": 4e+20, "900 K": 9e+20}, "seebeck_coefficient_at_that_power_factor_microvolt_per_K": {"600 K": 100, "900 K": 100}}, "gap_of_these_bands_eV": 1.37}, "ground_state": {"method": "r²SCAN+rVV10", "program": "dft", "energy_above_hull_meV_per_atom": 25, "magnetic_order": "none"}, "notes_on_the_results": {"notes": ["The bands are r²SCAN's, corrected by a fit to HSE06's own levels at 37 k-points. Near the edges the fit misses a point that is left out of it by about 4 meV, on average.", "The bands have a gap of 1.37 eV, against a gap of 0.89 eV in r²SCAN with spin–orbit coupling.", "Within 0.3 eV of their top, the valence bands have maxima at Γ (one valley, shared by 2 bands).", "The undoped values hang on the gap, and the coefficient above all on the assumption that electrons and holes have the same relaxation time. At 900 K the two sets disagree even in its sign, so the bands alone don't settle it. At 900 K they hold only for a perfect crystal, since a real one's defects can outnumber so few carriers. At 300 and 600 K the gap is too wide for the sums to give them.", "The highest power factor is sought among the dopings of 10¹⁷ to 10²¹ per cm³ that give the coefficient the carriers' own sign, and leave the Fermi level within 0.5 eV of the gap. At 600 and 900 K it is still rising at one of those limits. At 600 and 900 K its coefficient is under 100 μV/K in size, so the carriers' own conduction of heat would leave a poor thermoelectric."]}, "run_times": {"this_property": ["r²SCAN single point, 2 runs (8 atoms): 13 s (75 k-points) and 15 s (200 k-points) on 4 vCPUs (Intel Xeon).", "r²SCAN single point with band energies, 2 runs (8 atoms, 75 k-points): 6 s (bands at 14 k-points) and 10 s (bands at 49 k-points) on 4 vCPUs.", "r²SCAN+SOC single point with band energies, 4 runs (8 atoms, 75 k-points): from 11 s (bands at 11 k-points) to 44 s (bands at 27 k-points) on 16 vCPUs, summing to 1.8 min.", "r²SCAN+SOC single point with band energies, 2 runs (8 atoms, 75 k-points): 23 s (bands at 8 k-points) and 2.0 min (bands at 5 k-points) on 4 vCPUs.", "Gaussian-process model of a hybrid's correction to the bands, 3 runs: 1 to 2 s each on 4 vCPUs (AMD EPYC), summing to 5 s.", "HSE06+SOC single point with band energies, 2 runs (8 atoms, 16 k-points, light settings): 2.5 min (bands at 14 k-points) and 2.9 min (bands at 18 k-points) on 16 vCPUs (AMD EPYC).", "BoltzTraP2, band interpolation and Boltzmann transport (8 atoms, 14 bands, 186 irreducible k-points): 13 s on 4 vCPUs (AMD EPYC).", "BoltzTraP2, band interpolation and search for valleys (8 atoms, 14 bands, 186 irreducible k-points): 9 s on 4 vCPUs (AMD EPYC).", "Together these used 2.2 vCPU-hours."]}}